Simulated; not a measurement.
{"formula": "AgSe2", "space_group": "Pnnm", "property": "optical response and colour of a metal", "method": {"name": "r²SCAN", "program": "dft", "known_error": "In our tests on 21 metals, its reflectance near 633 nm missed the measured one by 4 percentage points in the median, but by 19 to 28 in copper, TiN and AuAl₂, and in an earlier test by 38 in VN."}, "notes": ["The spectrum is that of independent particles, without local fields or spin–orbit coupling. The free electrons' damping isn't calculated, but taken as 0.1 eV. The transitions between bands are smeared by 0.1 eV, and their lifetimes, which would smooth peaks and dips, are left out.", "A reflectance is a flat surface's at normal incidence, and the colour is that of its mirror reflection in daylight. They and ε are means over polarisations. The film is free-standing and has that mean ε, and the sunlight is AM1.5G. The sphere is far smaller than the wavelength, and a value for a range is a mean over photon energy. The dip is the lowest clear local minimum from 390 to 750 nm, and its place is only rough.", "r²SCAN puts the filled d bands of Ag too high, so any transitions from them begin too low, in a true metal by some tenths of an eV.", "The lowest plasmon is taken as the first energy at which ε₁ rises through zero with an ε₂ under 2, or under 5 if that zero is sharp. The strongest peak of energy loss can lie far higher. Over 8 eV ε₁ often grazes zero, so the plasmon can be many eV wide, and another zero could have counted. Its energy hasn't been tested against measurement."], "values": {"unscreened_plasma_energy_of_free_electrons_eV": 4.55, "least_unscreened_plasma_energy_over_polarisations_eV": 4.14, "polarisation_of_plasmon_and_onset": "along a", "lowest_plasmon_eV": 16.23, "interband_onset_eV": null, "reflectance_percent": {"450 nm": 22, "550 nm": 18, "633 nm": 17, "650 nm": 19}, "permittivity_at_633_nm": {"ε1": 1.5, "ε2": 2.6}, "dip_in_reflectance": {"wavelength_nm": 610, "reflectance_percent": 15}, "interband_ε2": {"0.5 eV": 13, "0.75 eV": 13, "1 eV": 6.8, "1.25 eV": 3.4, "1.5 eV": 2.6, "2 eV": 2.4, "3 eV": 4.8, "5 eV": 6.2}, "colour_CIELAB": {"L*": 49, "a*": 0, "b*": -8, "C*": 8}, "sunlight_absorbed_by_an_opaque_piece_percent": 54, "daylight_through_a_10_nm_film_percent": 70, "width_of_hyperbolic_range_eV": 0.0, "absorption_of_a_small_sphere_in_water_um2_per_um3": {"400 to 700 nm": 16, "700 to 1350 nm": 25}, "mean_interband_ε2_from_800_to_2500_nm": 7.5}, "structure": {"cell": {"a": 5.275, "b": 6.584, "c": 4.063}, "sites": [["Ag", "2a", 0, 0, 0], ["Se", "4g", 0.1737, 0.3933, 0]], "relaxed_in": "r²SCAN", "starting_structure": "a calculated one from the Alexandria database"}, "ground_state": {"method": "r²SCAN", "program": "dft", "energy_above_hull_meV_per_atom": 0, "magnetic_order": "none"}, "notes_on_the_results": {"notes": ["The free electrons' plasma energy is 4.55 eV (5.1 along a, 4.1 along b and 4.4 along c). The plasmon is given for light polarised along a, where the crystal conducts best. That polarisation's ε₁ first rises through zero at 1.76 eV, but with an ε₂ of 2.6 that is too damped to count as a plasmon. With such a loss a zero counts only if its width is under a fifth of its energy, and this one's width is 0.44 eV. The lowest zero that is sharp, or has little loss, is the plasmon at 16.23 eV. By axis, the lowest plasmons are: none under 8 eV (a zero at 1.76 eV is too damped) along a, none under 8 eV (a zero at 1.73 eV is too damped) along b and 1.96 eV along c.", "Up to 8 eV, the mean ε₂ of the transitions between bands has local peaks of 13 at 0.6 eV, 5.8 at 3.4 eV and 7.1 at 6.5 eV. For light polarised along a, the ε₂ of the transitions between bands is already over 1 at 0.3 eV, the lowest energy that is looked at, so no onset is given. A clear window, in which it stays under 1 just above the plasmon, is looked for only where the plasmon lies under 5 eV.", "At 633 nm, depending on the polarisation, it reflects 13% along a, 18% along b and 18% along c, a contrast of 5 points.", "Between 0.5 and 5 eV, a small sphere of it in water absorbs with its most prominent peak at 1.60 eV, where its cross-section for each volume is 57 μm² per μm³ and ε is −3.6 + 2.1i for the polarisation that absorbs most. The sphere's plasmon needs ε₁ near −3.5 and a small ε₂.", "From 6.00 eV to 6.81 eV, ε₁ is negative for one polarisation and positive for another, and that is the widest of several such stretches. But to count as hyperbolic it has to be larger in size than ε₂ in both, and no such range is 0.05 eV wide. Within that stretch it comes nearest at 6.68 eV, where ε is −0.66 + 5.6i along a, 0.97 + 7.9i along b and 1.3 + 5.8i along c."]}, "run_times": {"this_property": ["r²SCAN single point with independent-particle optics (6 atoms, 420 k-points, 40 empty bands, k·p interpolation between the k-points): 32 min on 4 vCPUs (AMD EPYC)."]}}